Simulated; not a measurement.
{"formula": "ScNi", "space_group": "Cmcm", "property": "Bader charges", "method": {"name": "r²SCAN, with Bader's analysis of the density", "program": "our DFT code", "known_error": "In our tests on over 100 crystals, our DFT code's and VASP's mean charges of an element differed by 0.01 e in the median, and by about 0.3 e at most, in perchlorates, where our DFT code's match a calculation with all the electrons."}, "notes": ["A Bader charge is not an oxidation state: in a salt it's usually smaller, and in an alloy it also counts how the atoms share the space.", "Our own script averages the atoms' charges, and gives any maximum of the density on a bond between two like atoms of a non-metal or metalloid to those atoms.", "Electrons between the atoms, as in an electride, count as an atom's unless the density has a maximum there."], "structure": {"cell": {"a": 3.351, "b": 9.387, "c": 4.148}, "sites": [["Sc", "4c", 0, 0.1399, 0.25], ["Ni", "4c", 0, 0.424, 0.25]], "relaxed_in": "r²SCAN", "starting_structure": "a calculated one from the Alexandria database"}, "values": {"mean_charges_e": {"Sc": 1.47, "Ni": -1.47}, "mean_basin_volumes_Å3": {"Sc": 11.6, "Ni": 21.1}}, "ground_state": {"method": "r²SCAN", "program": "our DFT code", "energy_above_hull_meV_per_atom": 27, "magnetic_order": "none"}, "notes_on_the_results": {"notes": ["The remaining notes are on the crystal's structure and ground state.", "The crystal lies 27 meV per atom above another structure of this formula, a measured one (COD 1523178) in space group Pm-3m."]}, "run_times": {"this_property": ["Our DFT code, r²SCAN single point with Bader charges (4 atoms, 3,300 k-points): 58 s on 4 vCPUs (Intel Xeon)."]}}